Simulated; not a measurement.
{"formula": "Na3ScSb2Se6", "space_group": "C2/m", "property": "orbital make-up of the electronic states", "method": {"name": "r²SCAN+rVV10, with Löwdin's projections of the states", "program": "our DFT code", "known_error": "In our tests on 61 crystals, our DFT code and VASP agreed within 0.05 eV on a centre and 1 point on a share nine times in ten, but another choice of orbitals often changes a share by 10 to 60% of itself, and typically moves a centre by 0.1 eV, or by 0.3 for an early metal's d and 0.7 for a metal's p."}, "notes": ["Our DFT code projects the states on free atoms' orbitals, made orthogonal by Löwdin's method, and our own script averages over energy, so counts and shares are approximate.", "A shell's centre is the mean energy of the middle 80% of its filled states, over all its element's atoms, and its marks are the means around their 10% and 90% points. Its count includes its share of the bonds, so a formally empty shell has one too.", "Energies are from the valence-band top, and states are counted down to −17 eV. A shell may have gaps between its marks, so its centre is a mean and needn't be a level. Weight in a distant band can pull a mark far out, and the centre too.", "The shares of the highest filled and the lowest empty state are means over any states that are degenerate with them. Those within 0.3 eV can differ, since a flatter band nearby can outweigh that state.", "The rest of the states lies in shells that aren't named, such as most elements' outer s, or in no orbital, as between the atoms. Most metals' empty p shells aren't projected on, so their neighbours' counts and shares take in part of that weight.", "The d shell of Sc is wide enough to take in part of the neighbours' states, so its weight in the filled states can be too high.", "These states are calculated without spin–orbit coupling, which would split Sb 5p and Se 4p.", "The remaining notes are on the crystal's structure and ground state.", "The gap in r²SCAN+rVV10 is typically 20 to 30% too narrow, by our tests."], "structure": {"cell": {"a": 7.031, "b": 12.184, "c": 7.247, "beta": 108.91}, "sites": [["Na", "2a", 0, 0, 0], ["Na", "4g", 0, 0.3262, 0], ["Sc", "2d", 0, 0.5, 0.5], ["Sb", "4h", 0, 0.1655, 0.5], ["Se", "4i", 0.2571, 0, 0.7303], ["Se", "8j", 0.2361, 0.3402, 0.7286]], "relaxed_in": "r²SCAN+rVV10", "starting_structure": "a calculated one from the Alexandria database"}, "values": {"filled_shells": {"Sc 3d": {"electrons_per_atom": 1.6, "centre_eV": null, "lower_mark_eV": null, "upper_mark_eV": -0.9}, "Sb 5s": {"electrons_per_atom": 1.9, "centre_eV": -8.22, "lower_mark_eV": -12.6, "upper_mark_eV": -0.7}, "Sb 5p": {"electrons_per_atom": 2.4, "centre_eV": null, "lower_mark_eV": null, "upper_mark_eV": -2.7}, "Se 4p": {"electrons_per_atom": 4.8, "centre_eV": -2.59, "lower_mark_eV": -4.7, "upper_mark_eV": -1.1}}, "shares_within_0.3_eV_of_the_valence_band_top_percent": {"Se 4p": 75, "Sb 5s": 18, "Sc 3d": 3, "Sb 5p": 1, "the rest": 2}, "shares_within_0.3_eV_of_the_conduction_band_bottom_percent": {"Sb 5p": 53, "Se 4p": 17, "Sc 3d": 10, "the rest": 19}, "shares_of_the_highest_filled_state_percent": {"Se 4p": 79, "Sb 5s": 19, "the rest": 2}, "shares_of_the_lowest_empty_state_percent": {"Sb 5p": 58, "Se 4p": 19, "Sc 3d": 1, "the rest": 22}}, "ground_state": {"method": "r²SCAN+rVV10", "program": "our DFT code", "energy_above_hull_meV_per_atom": 16, "magnetic_order": "none"}, "notes_on_the_results": {"notes": ["Part of Sc 3d lies far down, among the s bands, which pull its lower mark down to −8.8 eV, and can pull its centre too, which comes out at −2.64 eV, so neither is given as a value.", "Part of Sb 5p lies far down, among the s bands, which pull its lower mark down to −11.4 eV, and can pull its centre too, which comes out at −4.62 eV, so neither is given as a value."]}, "run_times": {"this_property": ["Our DFT code, r²SCAN+rVV10 single point with density of states (12 atoms, 100 k-points, 800-point k-mesh for the density of states): 83 s on 16 vCPUs (Intel Xeon)."]}}